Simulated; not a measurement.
{"material": "amorphous Al₂O₃", "defect": "As in place of Al", "method": "These results are calculated by density functional theory, in the hybrid HSE06 unless a key names another functional. The film is modelled by 6 periodic cells, with no surface, which were chosen from 8 for a low energy and a wide gap. First the learned potential PET-MAD-S 1.6 quenched them from the melt at about 60 K/ps, with springs to keep hot anions from pairing. r²SCAN then aged each by keeping whichever of over 100 local disturbances lowered it, and r²SCAN+rVV10 relaxed it to zero stress. Plain r²SCAN then relaxed its atoms once more. Each site is a random Al atom of a cell. The film only relaxes about the defect, and isn't melted or annealed with it, so an impurity that was there during growth may be bonded otherwise. Our plane-wave PAW DFT code relaxed each charge at fixed volume and spin, first in r²SCAN (500 eV) from distorted starts and from the neighbouring charges' structures, and then in HSE06 (450 eV) from the best of those, at the k-point (¼, ¼, ¼), with Γ too for the band edges. Spin–orbit coupling and zero-point motion are left out. Charged cells have Kumagai and Oba's correction, and vertical levels that of Gake et al., both in our own code, with the film's dielectric constants from perturbation theory in r²SCAN, at Γ in one to three of its cells.", "known_error": "In our tests, mostly on vacancies, H and main-group guests in oxides and nitrides, a site's thermodynamic level in HSE06 moved by 0.05 eV in VASP at the same structures (root mean square), by 0.2 in a cell four times as large, and by 0.2 with 60% more starts, which moved a mean of six sites by 0.1. Most hardly moved, and a few by 1 eV or more. Those starts moved HSE06's vertical levels by 0.4 eV, and formation energies in both HSE06 and r²SCAN by 0.2, apart from two sites in Si₃N₄. Where we compared them, HSE06's gaps of such cells lay from about 1.5 eV under measured ones (SiO₂ and AlN) to about 1 over (Nb₂O₅), so whether a level near an edge is in a real film's gap isn't settled.", "check_against_measurements": "In HSE06, eleven vertical levels in amorphous oxides were 0.9 eV from measured absorption, photoemission and detrapping energies (root mean square), which misses our bar of 0.6, though an absorption also has the attraction that these leave out. The error in a change was 1.2 eV, against 2.1 for predicting none. HSE06's thermodynamic levels in two silicate glasses failed against redox potentials in melts: under 80% of pairs were in order, and changes were worse than predicting none. A melt compensates each charge and these cells don't, and the errors follow the defect's charge, by about 1 eV for each unit.", "definitions": "A level is the Fermi level at which two relaxed charges are equal in energy, whatever barrier lies between them. A vertical level keeps the atoms of its first charge, and has no attraction between electron and hole. Each method's edges are its own highest filled and lowest empty levels of the same cell with nothing added. They can be tail states, and they and the film's own traps can lie on the miscoordinated atoms that a fast quench leaves. U is the level at which a charge gains an electron less that at which it loses one. It is given only at sites where every carrier is on or beside the defect, and the spin on the As changes in both steps with no bond between anions made or broken, so its mean needn't be the difference of the mean levels. A carrier counts as spread if under about half of it lies in a sphere of 15 atoms' volume. So small a cell can't hold a shallow, hydrogen-like state. A state with no unpaired electron is spin-restricted. Each method has its own state of each charge, which is the lowest that it found, except that one with a spread carrier has to be 0.7 eV lower to count, and one with a carrier trapped elsewhere 0.5 eV. Charges that weren't tried can be lower, as the film itself can trap further carriers. A bond is any contact within 0.45 Å of the covalent radii's sum that no third atom bridges at over 80°. Formation energies have the Fermi level at the method's own valence edge, and exchange atoms with black As and fcc Al. They leave out what the glass itself gained, where undoing the defect shows a gain. If the As held all the change, its formal valence would be the charge plus 3.", "charges_tried": ["+2", "+1", "0", "−1"], "sites": 6, "levels": [{"charges": "+2/+1", "above_valence_edge_in_hse06_ev": {"mean": 2.53, "standard_deviation": 0.59, "sites": 6}, "below_conduction_edge_in_hse06_ev": {"mean": 2.93, "standard_deviation": 0.46, "sites": 6}, "above_valence_edge_by_site_in_hse06_ev": [3.2, 3.23, 2.43, 2.48, 2.13, 1.73], "above_valence_edge_in_r2scan_ev": {"mean": 1.52, "standard_deviation": 0.62, "sites": 6}}, {"charges": "+1/0", "above_valence_edge_in_hse06_ev": {"mean": 1.82, "standard_deviation": 0.53, "sites": 6}, "below_conduction_edge_in_hse06_ev": {"mean": 3.65, "standard_deviation": 0.4, "sites": 6}, "above_valence_edge_by_site_in_hse06_ev": [2.62, 2.08, 1.76, 1.94, 1.11, 1.39], "above_valence_edge_in_r2scan_ev": {"mean": 0.99, "standard_deviation": 0.55, "sites": 6}}, {"charges": "0/−1", "above_valence_edge_in_hse06_ev": {"mean": 4.62, "standard_deviation": 0.64, "sites": 6}, "below_conduction_edge_in_hse06_ev": {"mean": 0.85, "standard_deviation": 0.58, "sites": 6}, "above_valence_edge_by_site_in_hse06_ev": [5.33, 4.47, 5.32, 3.68, 4.24, 4.65], "above_valence_edge_in_r2scan_ev": {"mean": 3.69, "standard_deviation": 0.63, "sites": 6}}, {"charges": "+2/0", "above_valence_edge_in_hse06_ev": {"mean": 2.17, "standard_deviation": 0.54, "sites": 6}, "below_conduction_edge_in_hse06_ev": {"mean": 3.29, "standard_deviation": 0.4, "sites": 6}, "above_valence_edge_by_site_in_hse06_ev": [2.91, 2.65, 2.1, 2.21, 1.62, 1.56], "above_valence_edge_in_r2scan_ev": {"mean": 1.25, "standard_deviation": 0.56, "sites": 6}}], "vertical_levels": [{"from_charge": "+2", "to_charge": "+1", "above_valence_edge_in_hse06_ev": {"mean": 4.74, "standard_deviation": 0.33, "sites": 5}, "below_conduction_edge_in_hse06_ev": {"mean": 0.7, "standard_deviation": 0.2, "sites": 5}, "above_valence_edge_by_site_in_hse06_ev": [5.16, null, 5.01, 4.57, 4.36, 4.61], "notes_on_hse06": ["At 1 of the 6 sites there is no value, as a carrier lay away from the defect, the orbital nearest the gap wasn't the defect's, the changed state wasn't found on it, or a calculation failed. The mean leaves such sites out."]}, {"from_charge": "+1", "to_charge": "+2", "above_valence_edge_in_hse06_ev": {"mean": 0.24, "standard_deviation": 0.59, "sites": 6}, "below_conduction_edge_in_hse06_ev": {"mean": 5.22, "standard_deviation": 0.46, "sites": 6}, "above_valence_edge_by_site_in_hse06_ev": [1.14, 0.53, 0.12, 0.3, 0.01, -0.65], "notes_on_hse06": ["At 1 of the 6 sites it lies within the valence band."]}, {"from_charge": "+1", "to_charge": "0", "above_valence_edge_in_hse06_ev": {"mean": 3.91, "standard_deviation": 0.51, "sites": 6}, "below_conduction_edge_in_hse06_ev": {"mean": 1.55, "standard_deviation": 0.37, "sites": 6}, "above_valence_edge_by_site_in_hse06_ev": [4.43, 4.48, 4.09, 3.61, 3.63, 3.21]}, {"from_charge": "0", "to_charge": "+1", "above_valence_edge_in_hse06_ev": {"mean": 0.11, "standard_deviation": 0.41, "sites": 6}, "below_conduction_edge_in_hse06_ev": {"mean": 5.35, "standard_deviation": 0.34, "sites": 6}, "above_valence_edge_by_site_in_hse06_ev": [0.69, 0.16, -0.33, 0.48, -0.26, -0.09], "notes_on_hse06": ["At 3 of the 6 sites it lies within the valence band."]}, {"from_charge": "−1", "to_charge": "0", "above_valence_edge_in_hse06_ev": {"mean": 2.2, "standard_deviation": 0.66, "sites": 6}, "below_conduction_edge_in_hse06_ev": {"mean": 3.26, "standard_deviation": 0.57, "sites": 6}, "above_valence_edge_by_site_in_hse06_ev": [3.05, 1.67, 3.01, 1.83, 1.65, 2.02]}], "u_by_charge_in_hse06_ev": {"+1": {"mean": -0.72, "standard_deviation": 0.31, "sites": 6}, "0": {"mean": 2.8, "standard_deviation": 0.66, "sites": 6}}, "states_in_hse06": [{"charge": "+2", "sites_where_it_is_the_lowest_of_the_charges_tried_somewhere_in_the_gap": 6, "sites_by_unpaired_electrons": {"0": 6}, "bonds_of_the_added_As": {"O": {"mean_number": 5.0, "mean_length_angstrom": 1.79}}, "formation_energy_in_r2scan_ev": {"mean": 3.8, "standard_deviation": 0.83, "sites": 6}}, {"charge": "+1", "sites_by_where_its_carriers_lie": {"on or beside the defect": 6}, "sites_where_it_is_the_lowest_of_the_charges_tried_somewhere_in_the_gap": 0, "sites_by_unpaired_electrons": {"1": 6}, "sites_by_element_with_most_spin": {"As": 6}, "spin_on_the_added_As_where_the_state_has_unpaired_electrons": {"mean": 0.34, "standard_deviation": 0.04, "sites": 6}, "bonds_of_the_added_As": {"O": {"mean_number": 4.5, "mean_length_angstrom": 1.88}}, "formation_energy_in_r2scan_ev": {"mean": 5.32, "standard_deviation": 0.38, "sites": 6}}, {"charge": "0", "sites_by_where_its_carriers_lie": {"on or beside the defect": 6}, "sites_where_it_is_the_lowest_of_the_charges_tried_somewhere_in_the_gap": 6, "sites_by_unpaired_electrons": {"0": 6}, "bonds_of_the_added_As": {"O": {"mean_number": 3.5, "mean_length_angstrom": 1.89}, "Al": {"mean_number": 0.3, "mean_length_angstrom": 2.73}}, "formation_energy_in_r2scan_ev": {"mean": 6.31, "standard_deviation": 0.56, "sites": 6}}, {"charge": "−1", "sites_by_where_its_carriers_lie": {"on or beside the defect": 6}, "sites_where_it_is_the_lowest_of_the_charges_tried_somewhere_in_the_gap": 6, "sites_by_unpaired_electrons": {"1": 6}, "sites_by_element_with_most_spin": {"As": 6}, "spin_on_the_added_As_where_the_state_has_unpaired_electrons": {"mean": 0.57, "standard_deviation": 0.09, "sites": 6}, "bonds_of_the_added_As": {"O": {"mean_number": 2.3, "mean_length_angstrom": 1.89}, "Al": {"mean_number": 0.2, "mean_length_angstrom": 2.5}}, "formation_energy_in_r2scan_ev": {"mean": 10.0, "standard_deviation": 0.78, "sites": 6}}], "film": {"cells": 6, "atoms_in_a_cell": {"Al": 44, "O": 66}, "atoms_of_all_its_cells_by_number_of_bonds_in_r2scan": {"Al": {"4": 123, "5": 122, "6": 19}, "O": {"2": 13, "3": 342, "4": 41}}, "density_in_r2scan_rvv10_g_per_cm3": 3.18, "static_dielectric_constant_in_r2scan": 7.95, "electronic_dielectric_constant_in_r2scan": 2.79, "gap_in_hse06_ev": 5.46, "gap_in_r2scan_ev": 4.36, "cells_found_to_trap_one_hole_stably_with_nothing_added_in_hse06": "6 of 6", "level_of_that_hole_above_valence_edge_in_hse06_ev": {"mean": 0.62, "standard_deviation": 0.25, "sites": 6}, "cells_found_to_trap_one_electron_stably_with_nothing_added_in_hse06": "0 of 6"}, "run_times": ["a batch of r²SCAN relaxations in our DFT code, 127 runs (110 atoms): 11 to 917 s each on 16 vCPUs (AMD EPYC).", "a batch of r²SCAN single points in our DFT code, 6 runs (110 atoms): 9 to 12 s each on 16 vCPUs (AMD EPYC).", "a batch of HSE06 relaxations in our DFT code, 38 runs (110 atoms): 45 to 452 s each on 16 vCPUs (AMD EPYC).", "a batch of HSE06 single points in our DFT code, 12 runs (110 atoms): 19 to 468 s each on 16 vCPUs (AMD EPYC)."]}